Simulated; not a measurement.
{"formula": "Ba3HfS5", "space_group": "I4/mcm", "property": "large polarons", "method": {"name": "r²SCAN+rVV10, by Fröhlich's model and Feynman's solution of it, from the band masses, the Born charges and the vibrations at Γ, with the response to a field in r²SCAN", "program": "dft", "known_error": "In our tests on six simple semiconductors and halides, the electrons' coupling lay within 20% of the value that follows from measurements in five (listed by Devreese, arXiv:cond-mat/0004497) and was half of it in CuCl (whose measured phonon we took from memory), and holes, edges of d or f bands and compounds of Pb, Bi or Po weren't tested."}, "notes": ["The values leave out spin–orbit coupling.", "The remaining notes are on the crystal's structure and ground state.", "The gap in r²SCAN+rVV10 is typically 20 to 30% too narrow, by our tests."], "caution": "Some of these results are doubtful; see the notes after them.", "values": {"electron_frohlich_coupling": null, "electron_polaron_binding_meV": null, "electron_polaron_mass_m_e": null, "hole_frohlich_coupling": null, "hole_polaron_binding_meV": null, "hole_polaron_mass_m_e": null, "mean_longitudinal_polar_phonon_meV": null}, "structure": {"cell": {"a": 8.427, "c": 14.38}, "sites": [["Ba", "4a", 0, 0, 0.25], ["Ba", "8h", 0.1606, 0.6606, 0], ["Hf", "4b", 0, 0.5, 0.25], ["S", "4c", 0, 0, 0], ["S", "16l", 0.1554, 0.6554, 0.3507]], "relaxed_in": "r²SCAN+rVV10", "starting_structure": "a calculated one from the Alexandria database"}, "ground_state": {"method": "r²SCAN+rVV10", "program": "dft", "energy_above_hull_meV_per_atom": 75, "magnetic_order": "none"}, "notes_on_the_results": {"notes": ["A vibration at Γ is imaginary, at 23i cm⁻¹, so the crystal would distort. That vibration's kinetic energy is 70% Ba and 27% S. The model can't be solved with that vibration. ε∞, which doesn't depend on the vibrations, is 5.15."]}, "run_times": {"this_property": ["r²SCAN+rVV10 finite-difference Γ-point phonons with their ground state (18 atoms, 32 k-points): 1.7 min on 16 vCPUs (Intel Xeon).", "r²SCAN DFPT permittivity and Born charges with their ground state (18 atoms, 32 k-points, further k-points of its own for the field's response): 18 s on 16 vCPUs (AMD EPYC).", "r²SCAN+rVV10 single point with band energies (18 atoms, 16 k-points, bands at 49 k-points): 28 s on 16 vCPUs (Intel Xeon).", "r²SCAN+rVV10 single point with band energies, 6 runs (18 atoms, 16 k-points): from 18 s (bands at 10 k-points) to 47 s (bands at 11 k-points) on 4 vCPUs (Intel Xeon), summing to 3.5 min.", "Together these used 54 vCPU-minutes."]}}